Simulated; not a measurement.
{"formula": "VPt3", "space_group": "I4/mmm", "property": "relaxed structure and ground state", "method": {"name": "PBE0", "program": "dft", "in_general": "The crystal is relaxed with density functional theory in a plane-wave PAW code, using PBE0, a hybrid functional with a quarter of exact exchange, with spin. DFT starts from a learned potential's guess (PET-MAD or PET-OMat) where that lies near the starting structure, and from the starting structure too where the guess goes far. A few collinear magnetic orders are tried wherever a moment survives, and the relaxation keeps the starting symmetry unless such an order lowers it. All this is at 0 K, for perfectly ordered crystals, without zero-point energy, spin–orbit coupling, a Hubbard U or long-range dispersion forces. Here r²SCAN relaxes each crystal first and searches its magnetic orders. PBE0 then relaxes it again on a coarser k-mesh, and its energy is corrected to the usual mesh by the change that r²SCAN shows between the two. In HSE06, where we tested it, that leaves an error of about 2 meV per atom in an insulator, and up to 20 in a metal. Where both functionals give a crystal no moments and a gap of over 0.15 eV, and r²SCAN shows that the coarser mesh displaces its structure, that is corrected in the same way."}, "notes": ["PBE0 began from r²SCAN's result, and ran on a coarser k-mesh. Its energy is corrected to the usual mesh by the change that r²SCAN shows between the two, which in a metal leaves it uncertain by 5 to 20 meV per atom."], "caution": "Some of these results are doubtful; see the notes after them.", "structure": {"cell": {"a": 3.88, "c": 7.896}, "sites": [["V", "2a", 0, 0, 0], ["Pt", "2b", 0, 0, 0.5], ["Pt", "4d", 0, 0.5, 0.25]], "relaxed_in": "PBE0", "starting_structure": "a measured one from the Crystallography Open Database", "before_relaxation": {"space_group": "I4/mmm", "cell": {"a": 3.861, "c": 7.824}, "sites": [["V", "2a", 0, 0, 0], ["Pt", "2b", 0, 0, 0.5], ["Pt", "4d", 0, 0.5, 0.25]]}}, "values": {"volume_Å3_per_atom": 14.86, "density_g_per_cm3": 17.77, "formation_energy_eV_per_atom": -0.593, "band_gap_eV": 0.0, "magnetic_order": "ferromagnetic", "net_spin_moment_μB_per_formula_unit": 1.12, "largest_atomic_spin_moment_μB": 1.78}, "measured": ["Measured at an unlisted temperature: a = 3.861 Å and c = 7.824 Å (Dwight et al., Acta Crystallographica 14, 75, 1961; COD 2311011). The relaxed volume is 1.9% larger."], "notes_on_the_results": {"notes": ["Relaxed VPt₃: space group I4/mmm, 4 atoms in the primitive cell, 14.86 Å³ per atom, 17.77 g/cm³", "Neighbours: V has 12 Pt (4 at 2.74 and 8 at 2.77 Å) [cuboctahedron]. Pt1 has 4 V at 2.74 Å and 8 Pt at 2.77 Å [cuboctahedron]. Pt2 has 8 Pt (4 at 2.74 and 4 at 2.77 Å) and 4 V at 2.77 Å [cuboctahedron]. The shortest V–V distance is 3.88 Å.", "Formation energy: −0.593 eV per atom, from bcc V (space group Im-3m, ferromagnetic in the lowest state that our search found in PBE0, unlike the real metal) and fcc Pt (space group Fm-3m, ferromagnetic in the lowest state that our search found in PBE0, unlike the real metal).", "Magnetism: ferromagnetic, with a net moment of 1.12 μB per formula unit (μ₀M = 0.219 T). The moments within atomic spheres, whose radii are about 0.4 of each atom's shortest bond and so grow with it, are V 1.78, Pt1 −0.28, Pt2 −0.29 μB. The opposed moments on Pt are too small to count in the order's name, and over 0.5 μB they would make it ferrimagnetic. r²SCAN puts a state with other moments lower, but this is the lowest that PBE0 reached. In r²SCAN itself, the best order with opposed spins lies 21 meV per V below parallel spins.", "The d or f electrons can settle in several states. Started with a U on them, they end 21 meV per atom lower than from the usual start, before PBE0 moves any atom, and that state is given. The U itself isn't in the result. In a magnetic alloy or element, PBE0 has several states of the d orbitals, and one of lower symmetry may lie below this one. In our tests in HSE06 one did in four of eight such metals, by 0.04 to 0.21 eV per atom.", "r²SCAN had relaxed the crystal to 14.74 Å³ per atom.", "Band gap (PBE0): none, so it is a metal."], "on_the_method": {"caveats": ["The U itself isn't in the result. In a magnetic alloy or element, PBE0 has several states of the d orbitals, and one of lower symmetry may lie below this one. In our tests in HSE06 one did in four of eight such metals, by 0.04 to 0.21 eV per atom."]}}, "run_times": {"this_calculation": ["The learned potential PET-OMat, first guess at the structure, which DFT may not use (4 atoms): 9 s on 4 vCPUs (Intel Xeon).", "r²SCAN single point, 8 runs: from 3 s (4 atoms, 147 k-points, spin-polarised) to 26 s (4 atoms, 3,456 k-points, spin-polarised) on 4 vCPUs, summing to 79 s.", "r²SCAN single point (8 atoms, 1,728 k-points, spin-polarised): 20 s on 16 vCPUs (AMD EPYC).", "r²SCAN relaxation (4 atoms, 600 k-points, spin-polarised, 4 steps): 6 s on 4 vCPUs (AMD EPYC).", "r²SCAN relaxation, 2 runs (spin-polarised, 4 steps): 9 s (4 atoms, 3,456 k-points) and 23 s (8 atoms, 1,728 k-points) on 16 vCPUs (AMD EPYC).", "r²SCAN relaxation, 2 runs (8 atoms, spin-polarised): 90 s (375 k-points, 5 steps) and 2.2 min (810 k-points, 4 steps) on 16 vCPUs.", "r²SCAN single point (8 atoms, 810 k-points, spin-polarised): 89 s on 16 vCPUs (Intel Xeon).", "PBE0 single point, 4 runs (spin-polarised): from 5.3 min (4 atoms, 432 k-points) to 13 min (8 atoms, 216 k-points) on 16 vCPUs, summing to 38 min.", "PBE0 relaxation, 2 runs (spin-polarised, 4 steps): 5.7 min (4 atoms, 432 k-points) and 9.3 min (8 atoms, 216 k-points) on 16 vCPUs (AMD EPYC).", "PBE0 relaxation, with its SCF unconverged (8 atoms, 216 k-points, spin-polarised): 61 s on 16 vCPUs (AMD EPYC).", "Together these used 16 vCPU-hours."]}}